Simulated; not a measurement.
{"formula": "MgGa2Al3", "space_group": "C2/m", "property": "optical response and colour of a metal", "method": {"name": "r²SCAN", "program": "dft", "known_error": "In our tests on 21 metals, its reflectance near 633 nm missed the measured one by 4 percentage points in the median, but by 19 to 28 in copper, TiN and AuAl₂, and in an earlier test by 38 in VN."}, "notes": ["The spectrum is that of independent particles, without local fields or spin–orbit coupling. The free electrons' damping isn't calculated, but taken as 0.1 eV. The transitions between bands are smeared by 0.1 eV, and their lifetimes, which would smooth peaks and dips, are left out.", "A reflectance is a flat surface's at normal incidence, and the colour is that of its mirror reflection in daylight. They and ε are means over polarisations. The film is free-standing and has that mean ε, and the sunlight is AM1.5G. The sphere is far smaller than the wavelength, and a value for a range is a mean over photon energy.", "The lowest plasmon is taken as the first energy at which ε₁ rises through zero with an ε₂ under 2, or under 5 if that zero is sharp. The strongest peak of energy loss can lie far higher. Over 8 eV ε₁ often grazes zero, so the plasmon can be many eV wide, and another zero could have counted. Its energy hasn't been tested against measurement."], "values": {"unscreened_plasma_energy_of_free_electrons_eV": 8.52, "least_unscreened_plasma_energy_over_polarisations_eV": 8.07, "polarisation_of_plasmon_and_onset": "in the direction in which the crystal conducts best", "lowest_plasmon_eV": 14.4, "interband_onset_eV": null, "reflectance_percent": {"450 nm": 88, "550 nm": 88, "633 nm": 88, "650 nm": 88}, "permittivity_at_633_nm": {"ε1": -50, "ε2": 28}, "interband_ε2": {"0.5 eV": 216, "0.75 eV": 109, "1 eV": 76, "1.25 eV": 64, "1.5 eV": 53, "2 eV": 25, "3 eV": 7.6, "5 eV": 1.5}, "plasmonic_quality_−ε1/ε2_at_633_nm": 1.8, "colour_CIELAB": {"L*": 95, "a*": 0, "b*": 0, "C*": 0}, "sunlight_absorbed_by_an_opaque_piece_percent": 12, "daylight_through_a_10_nm_film_percent": 9, "width_of_hyperbolic_range_eV": 0.0, "absorption_of_a_small_sphere_in_water_um2_per_um3": {"400 to 700 nm": 3.4, "700 to 1350 nm": 1.1}, "mean_interband_ε2_from_800_to_2500_nm": 91}, "structure": {"cell": {"a": 17.706, "b": 2.955, "c": 9.253, "beta": 120.49}, "sites": [["Mg", "4i", 0.125, 0, 0.0198], ["Ga", "4i", 0.209, 0, 0.8242], ["Ga", "4i", 0.4641, 0, 0.8278], ["Al", "4i", 0.1057, 0, 0.4706], ["Al", "4i", 0.2902, 0, 0.6431], ["Al", "4i", 0.4429, 0, 0.3268]], "relaxed_in": "r²SCAN", "starting_structure": "a calculated one from the Alexandria database"}, "ground_state": {"method": "r²SCAN", "program": "dft", "energy_above_hull_meV_per_atom": 98, "magnetic_order": "none"}, "notes_on_the_results": {"notes": ["The free electrons' plasma energy is 8.52 eV (9.0 at 17° from c, 8.4 at 47° from a and 8.1 along b). The plasmon is given for light polarised in the direction in which the crystal conducts best. With the transitions between bands, the lowest plasmon lies at 14.40 eV, where that polarisation's ε₁ rises through zero and ε₂, with the free electrons' part, is 0.06.", "For light polarised in the direction in which the crystal conducts best, the ε₂ of the transitions between bands is already over 1 at 0.3 eV, the lowest energy that is looked at, so no onset is given. A clear window, in which it stays under 1 just above the plasmon, is looked for only where the plasmon lies under 5 eV.", "At 633 nm, depending on the polarisation, the reflectance runs from 87 to 89%, a contrast of 2 points.", "The absorption of a small sphere of it in water has no strong, clear peak between 0.5 and 5 eV, but rises to 34 μm² per μm³ by 5 eV. The sphere's plasmon needs ε₁ near −3.5 and a small ε₂."]}, "run_times": {"this_property": ["r²SCAN single point with independent-particle optics (12 atoms, 320 k-points, 160-point k-mesh for the optics, 110 bands, k·p interpolation between the k-points): 62 s on 16 vCPUs (AMD EPYC)."]}}